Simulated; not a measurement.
{"formula": "MnIn2GaO6", "space_group": "P1", "property": "band gap and magnetic moments under pressure", "method": {"name": "r²SCAN+U (U = 1.7 eV on Mn), from cells of slightly less and more volume with the shape and atoms relaxed, at 0 K", "program": "dft", "known_error": "In our tests of r²SCAN on nine mostly stiff crystals without moments, the gap's dE/d ln V was on average 1.0 eV from the measured one and its dE/dP 7 meV per GPa, though a soft crystal's error per GPa can be many times that, and those tests say nothing of a magnet's slopes."}, "notes": ["The remaining notes are on the crystal's structure and ground state.", "In our tests on oxides, the gap in r²SCAN with a U missed measured ones by 0.5 eV on average, and was about as often too wide as too narrow.", "r²SCAN+U can choose the wrong magnetic order, or give one to a crystal that really has none."], "caution": "Some of these results are doubtful; see the notes after them.", "structure": {"cell": {"a": 5.204, "b": 5.278, "c": 5.481, "alpha": 62.02, "beta": 89.69, "gamma": 61.61}, "sites": [["Mn", "1a", 0, 0, 0], ["In", "1a", 0.2127, 0.5654, 0.6409], ["In", "1a", 0.7158, 0.563, 0.1394], ["Ga", "1a", 0.4979, 0.9966, 0.4933], ["O", "1a", 0.1308, 0.0841, 0.2827], ["O", "1a", 0.2781, 0.0815, 0.7964], ["O", "1a", 0.402, 0.4488, 0.3183], ["O", "1a", 0.6161, 0.5213, 0.776], ["O", "1a", 0.7864, 0.837, 0.2881], ["O", "1a", 0.8882, 0.8326, 0.8006]], "relaxed_in": "r²SCAN+U (U = 1.7 eV on Mn)", "starting_structure": "a calculated one from the Alexandria database"}, "values": {"gap_slope_with_pressure_meV_per_GPa": null, "gap_slope_with_log_volume_eV": null, "least_direct_gap_slope_with_log_volume_eV": null, "log_moment_slope_with_log_volume": 0.26, "hydrostatic_bulk_modulus_GPa": 166}, "ground_state": {"method": "r²SCAN+U", "program": "dft", "energy_above_hull_meV_per_atom": 57, "band_gap_eV": 1.55, "magnetic_order": "antiferromagnetic", "kind_of_order_is_decided_in_this_method": false}, "notes_on_the_results": {"notes": ["With 2% less and more volume (steps of 0.02 in ln V), and the shape and atoms relaxed, in the same magnetic order, the pressure changes by +3.49 and −3.15 GPa, which is a bulk modulus of 166 GPa. Each 1% of volume changes a by 0.26%, b by 0.21% and c by 0.42%, and the angles too.", "The r²SCAN+U gap changes by −31 meV when squeezed and by +41 meV when stretched. Those make no single slope. The squeezed side alone gives a dE/d ln V of 1.53 eV and the stretched side 2.03, and neither counts as a result.", "The least direct gap changes by −26 meV when squeezed and by +35 meV when stretched. Those make no single slope. The squeezed side alone gives a dE/d ln V of 1.30 eV and the stretched side 1.75, and neither counts as a result.", "The integral of the spin density's size, which is 0.43 μB per atom, changes by −0.52% when squeezed and by +0.52% when stretched, so d ln m/d ln V is 0.26.", "The remaining notes are on the crystal's structure and ground state.", "The magnetic order is undecided, since the lowest states are too close to rank with confidence.", "The gap depends on the order: in r²SCAN+U and on the same k-points, another state, with a net moment of 4.0 μB per formula unit, has a gap that is 0.30 eV narrower."]}, "run_times": {"this_property": ["r²SCAN+U relaxation in a fixed cell, 9 runs (20 atoms, 168 k-points, spin-polarised): from 62 s to 94 s (both of those: 5 steps) on 16 vCPUs (AMD EPYC), summing to 12 min.", "r²SCAN+U single point with band energies, 3 runs (20 atoms, 168 k-points, bands at 97 k-points, spin-polarised): 40 to 44 s each on 16 vCPUs (AMD EPYC), summing to 2.1 min.", "Together these used 3.6 vCPU-hours."]}}